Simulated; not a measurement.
{"formula": "AlNbO4", "space_group": "Pnc2", "property": "Raman spectrum", "method": {"name": "harmonic modes at Γ, from force constants, Born charges and Raman tensors by perturbation theory in r²SCAN, with Placzek's formula for a powder's areas at 532 nm and 300 K, off resonance", "program": "The DFT code, with our own scripts for the modes, their symmetries and their areas", "known_error": "In our tests on 40 insulators, half of 110 measured Raman lines were met within 1.4%, and nine in ten within 7%; the line of largest area was the one that is measured strongest in 8 of 10 crystals (whose spectra we took from memory), and no efficiency was set against a measured one."}, "notes": ["Strongest means of largest area. Widths aren't calculated, and a narrow line may stand taller.", "Only a few kinds of bond are examined in naming a mode's motion, so it may also stretch others.", "Stability away from Γ wasn't calculated.", "The remaining notes are on the crystal's structure and ground state.", "In a wide-gap oxide of Ti, V, Nb, Ta, Mo or W, the gap in r²SCAN is typically 0 to 15% below the measured edge of absorption, by our tests."], "caution": "Some of these results are doubtful; see the notes after them.", "values": {"lines_allowed_by_symmetry": 33, "strongest_line_cm-1": 764, "strongest_line_percent_of_area": 29, "strongest_line_efficiency_1e-9_per_cm_per_sr": 320, "total_efficiency_1e-9_per_cm_per_sr": 1100, "lines": [{"frequency_cm-1": 148, "symmetry": "B1", "area_percent_of_strongest": 3, "kinetic_energy_and_motion": "Nb 49%, O 27%, Al 24%"}, {"frequency_cm-1": 196, "symmetry": "B2", "area_percent_of_strongest": 6, "kinetic_energy_and_motion": "Nb 83%, O 17%"}, {"frequency_cm-1": 199, "symmetry": "A1", "area_percent_of_strongest": 4, "kinetic_energy_and_motion": "Al 34%, Nb 34%, O 33%"}, {"frequency_cm-1": 217, "symmetry": "B1", "area_percent_of_strongest": 5, "kinetic_energy_and_motion": "O 71%, Al 25%"}, {"frequency_cm-1": 223, "symmetry": "B2", "area_percent_of_strongest": 6, "kinetic_energy_and_motion": "O 46%, Nb 40%"}, {"frequency_cm-1": 242, "symmetry": "A2", "area_percent_of_strongest": 1, "kinetic_energy_and_motion": "Nb 67%, O 22%"}, {"frequency_cm-1": 260, "symmetry": "B1", "area_percent_of_strongest": 1, "kinetic_energy_and_motion": "O 94%"}, {"frequency_cm-1": 290, "symmetry": "B2", "area_percent_of_strongest": 2, "kinetic_energy_and_motion": "Al 74%, O 24%; stretches Al–O"}, {"frequency_cm-1": 305, "symmetry": "B1", "area_percent_of_strongest": 7, "kinetic_energy_and_motion": "O 69%, Nb 29%; stretches Nb–O"}, {"frequency_cm-1": 327, "symmetry": "A1", "area_percent_of_strongest": 4, "kinetic_energy_and_motion": "O 51%, Al 49%; stretches Al–O"}, {"frequency_cm-1": 336, "symmetry": "A2", "area_percent_of_strongest": 21, "kinetic_energy_and_motion": "Al 59%, O 25%, Nb 16%; stretches Al–O"}, {"frequency_cm-1": 342, "symmetry": "A1", "area_percent_of_strongest": 7, "kinetic_energy_and_motion": "O 87%"}, {"frequency_cm-1": 364, "symmetry": "B2", "area_percent_of_strongest": 2, "kinetic_energy_and_motion": "O 91%"}, {"frequency_cm-1": 368, "symmetry": "A2", "area_percent_of_strongest": 6, "kinetic_energy_and_motion": "O 78%, Al 17%"}, {"frequency_cm-1": 406, "symmetry": "B1", "area_percent_of_strongest": 7, "kinetic_energy_and_motion": "O 75%; stretches Al–O"}, {"frequency_cm-1": 407, "symmetry": "B2", "area_percent_of_strongest": 4, "kinetic_energy_and_motion": "O 51%, Al 44%"}, {"frequency_cm-1": 442, "symmetry": "B1", "area_percent_of_strongest": 3, "kinetic_energy_and_motion": "O 65%, Al 24%"}, {"frequency_cm-1": 443, "symmetry": "A2", "area_percent_of_strongest": "<1", "kinetic_energy_and_motion": "O 97%"}, {"frequency_cm-1": 450, "symmetry": "A1", "area_percent_of_strongest": 7, "kinetic_energy_and_motion": "O 99%; stretches Al–O"}, {"frequency_cm-1": 474, "symmetry": "A1", "area_percent_of_strongest": 84, "kinetic_energy_and_motion": "O 98%; stretches Nb–O"}, {"frequency_cm-1": 479, "symmetry": "B2", "area_percent_of_strongest": 16, "kinetic_energy_and_motion": "O 87%; stretches Nb–O"}, {"frequency_cm-1": 502, "symmetry": "A2", "area_percent_of_strongest": "<1", "kinetic_energy_and_motion": "O 95%; stretches Al–O"}, {"frequency_cm-1": 527, "symmetry": "B2", "area_percent_of_strongest": 3, "kinetic_energy_and_motion": "O 99%; stretches Al–O"}, {"frequency_cm-1": 570, "symmetry": "B1", "area_percent_of_strongest": "<1", "kinetic_energy_and_motion": "Al 39%, O 38%, Nb 22%; stretches Nb–O"}, {"frequency_cm-1": 578, "symmetry": "B2", "area_percent_of_strongest": 15, "kinetic_energy_and_motion": "O 60%, Al 39%; stretches Al–O and Nb–O"}, {"frequency_cm-1": 581, "symmetry": "B1", "area_percent_of_strongest": 2, "kinetic_energy_and_motion": "Al 51%, O 39%; stretches Al–O and Nb–O"}, {"frequency_cm-1": 596, "symmetry": "A2", "area_percent_of_strongest": "<1", "kinetic_energy_and_motion": "O 96%; stretches Al–O"}, {"frequency_cm-1": 642, "symmetry": "A1", "area_percent_of_strongest": 4, "kinetic_energy_and_motion": "O 97%; stretches Nb–O"}, {"frequency_cm-1": 665, "symmetry": "A2", "area_percent_of_strongest": 4, "kinetic_energy_and_motion": "O 90%; stretches Nb–O"}, {"frequency_cm-1": 732, "symmetry": "B2", "area_percent_of_strongest": 10, "kinetic_energy_and_motion": "O 91%; stretches Nb–O and Al–O"}, {"frequency_cm-1": 764, "symmetry": "A1", "area_percent_of_strongest": 100, "kinetic_energy_and_motion": "O 99%; stretches Nb–O"}, {"frequency_cm-1": 787, "symmetry": "B1", "area_percent_of_strongest": 9, "kinetic_energy_and_motion": "O 88%; stretches Nb–O"}, {"frequency_cm-1": 883, "symmetry": "A2", "area_percent_of_strongest": "<1", "kinetic_energy_and_motion": "O 97%; stretches Nb–O"}], "optical_modes_by_where_symmetry_allows_them": {"Raman": "8A2", "Raman and infrared": "7A1 + 9B1 + 9B2"}, "mean_electronic_permittivity": 4.68}, "structure": {"cell": {"a": 4.82, "b": 4.601, "c": 5.459}, "sites": [["Al", "2a", 0, 0, 0], ["Nb", "2b", 0.5, 0, 0.3577], ["O", "4c", 0.1741, 0.2341, 0.2687], ["O", "4c", 0.3172, 0.7161, 0.544]], "relaxed_in": "r²SCAN", "starting_structure": "a guess, made by putting other elements into a known structure and scaling its cell"}, "ground_state": {"method": "r²SCAN", "program": "dft", "energy_above_hull_meV_per_atom": 40, "magnetic_order": "none"}, "notes_on_the_results": {"notes": ["The line at 474 cm⁻¹ is 84% as strong as the strongest, so a small error could make them change places.", "In the vibration at 764 cm⁻¹, with the largest move of an atom taken as 0.1 Å, the first-order changes of length include +0.02 to +0.09 Å for Al–O (1.84 to 2.00 Å long, and changing most at 1.84) and −0.09 to +0.02 Å for Nb–O (1.88 to 2.17 Å long, and changing most at 1.88).", "For the three strongest lines, the sites with at least 15% of the kinetic energy are: O2 (72%) and O1 (28%) in the A1 line at 764 cm⁻¹; O2 (65%) and O1 (33%) in the A1 line at 474 cm⁻¹; Al (59%), O2 (18%) and Nb (16%) in the A2 line at 336 cm⁻¹. An element's sites are numbered in the structure's order.", "Polar modes are given at their transverse frequencies, with only the Raman area that is scattered within about 15 cm⁻¹ of those. Their longitudinal and oblique waves scatter at other frequencies, up to 912 cm⁻¹, and are left out of the lines, the total and the shares.", "The remaining notes are on the crystal's structure and ground state.", "The crystal lies 40 meV per atom above another structure of this formula, one from the Materials Project in space group C2/m."]}, "run_times": {"this_property": ["r²SCAN DFPT Γ-point phonons, permittivity and Born charges with their ground state (12 atoms, 96 k-points, further k-points of its own for the field's response): 58 s on 16 vCPUs (Intel Xeon).", "r²SCAN DFPT Raman tensors and χ⁽²⁾ with their ground state (12 atoms, 48 k-points, 80-point k-mesh for the density and further k-points of its own for the field's response): 31 s on 16 vCPUs (Intel Xeon).", "Together these used 24 vCPU-minutes."]}}